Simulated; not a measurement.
{"formula": "HfRu", "space_group": "Pm-3m", "property": "relaxed structure and ground state", "method": {"name": "PBE+D3", "program": "dft", "in_general": "The crystal is relaxed with density functional theory in a plane-wave PAW code, using PBE+D3, with spin. That is PBE, a GGA functional, with the D3(BJ) correction for dispersion forces. DFT starts from a learned potential's guess (PET-MAD or PET-OMat) where that lies near the starting structure, and from the starting structure too where the guess goes far. A few collinear magnetic orders are tried wherever a moment survives, and the relaxation keeps the starting symmetry unless such an order lowers it. All this is at 0 K, for perfectly ordered crystals, without zero-point energy, spin–orbit coupling or a Hubbard U."}, "structure": {"cell": {"a": 3.219}, "sites": [["Hf", "1a", 0, 0, 0], ["Ru", "1b", 0.5, 0.5, 0.5]], "relaxed_in": "PBE+D3", "starting_structure": "a measured one from the Crystallography Open Database", "before_relaxation": {"space_group": "Pm-3m", "cell": {"a": 3.233}, "sites": [["Hf", "1a", 0, 0, 0], ["Ru", "1b", 0.5, 0.5, 0.5]]}}, "values": {"volume_Å3_per_atom": 16.67, "density_g_per_cm3": 13.92, "formation_energy_eV_per_atom": -0.776, "band_gap_eV": 0.0, "magnetic_order": "none"}, "measured": ["Measured at an unlisted temperature: a = 3.233 Å (Moscow university chemistry bulletin 27, 96, 1972; COD 1538250). The relaxed volume is 1.3% smaller."], "notes_on_the_results": {"notes": ["Relaxed HfRu: space group Pm-3m, 2 atoms in the primitive cell, 16.67 Å³ per atom, 13.92 g/cm³", "Neighbours: Hf has 8 Ru at 2.79 Å and 6 Hf at 3.22 Å. Ru has 8 Hf at 2.79 Å and 6 Ru at 3.22 Å.", "Formation energy: −0.776 eV per atom, from hcp Hf (space group P6_3/mmc) and hcp Ru (space group P6_3/mmc).", "Magnetism: no moments. No lower state came from starting with parallel spins.", "Band gap (PBE+D3): none, so it is a metal. Its electrons could fill whole bands, but these overlap the next by at least 1.68 eV. The density of states at the Fermi level, averaged over about 0.1 eV, is 0.20 per eV per atom."]}, "run_times": {"this_calculation": ["PBE+D3 single point, 4 runs (2 atoms): from 3 s (1,458 k-points, light settings) to 4 s (1,458 k-points, spin-polarised, light settings) on 4 vCPUs (AMD EPYC), summing to 14 s.", "PBE+D3 relaxation, 2 runs (2 atoms): 7 s (6,912 k-points, 4 steps) and 8 s (2,916 k-points, 5 steps) on 4 vCPUs.", "PBE+D3 single point with band energies (2 atoms, 1,372 k-points, bands at 231 k-points): 4 s on 4 vCPUs (AMD EPYC).", "s-dftd3, D3 dispersion energies at several volumes (2 atoms): 1 s on 4 vCPUs (Intel Xeon).", "Together these used 2.3 vCPU-minutes."]}}